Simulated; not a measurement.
{"formula": "SnSe2", "space_group": "P-3m1", "property": "effective masses", "method": {"name": "r²SCAN+rVV10 without spin–orbit coupling or phonons, as the bare bands' conductivity masses, averaged over each edge's carriers at 300 K", "program": "The DFT code and BoltzTraP2 26.3.1", "known_error": "In our tests against HSE06 with spin–orbit coupling, r²SCAN's mean masses were 8% off for the electrons of 12 semiconductors and 13% off for the holes of nine, which were mostly too light."}, "notes": ["A carrier's mass is the harmonic mean over directions.", "The distance to the next band is the least at one k-point, among the states within 0.1 eV of the edge.", "Spin–orbit coupling on its heavy atoms can change the masses markedly.", "Coordinates of k are in the reciprocal axes of the conventional cell."], "caution": "Some of these results are doubtful; see the notes after them.", "values": {"electron_mass_mₑ": 0.35, "electron_masses_by_direction_mₑ": {"in the ab plane": 0.31, "along c": 0.49}, "electron_density_of_states_mass_mₑ": 1.3, "effective_density_of_conduction_states_at_300_K_per_cm3": 3.6e+19, "conduction_bottom_at": "near k = (0, 0.47, 0.35)", "distance_to_the_next_conduction_band_eV": 3.47, "hole_mass_mₑ": 0.88, "hole_masses_by_direction_mₑ": {"in the ab plane": 1.1, "along c": 0.65}, "hole_density_of_states_mass_mₑ": 4.9, "effective_density_of_valence_states_at_300_K_per_cm3": 2.7e+20, "valence_top_at": "near k = (0.08, 0.08, 0)", "distance_to_the_next_valence_band_eV": 0.0}, "measured": ["Measured: electron mass 0.4 m_e (trigonal).", "Measured: electron mass 2.9 m_e (trigonal, density-of-states).", "Measured: electron mass 0.4 m_e (single crystal, effective mass, n-type, uncertainty 0.2)."], "structure": {"cell": {"a": 3.825, "c": 6.233}, "sites": [["Sn", "1a", 0, 0, 0], ["Se", "2d", "1/3", "2/3", 0.2529]], "relaxed_in": "r²SCAN+rVV10", "starting_structure": "a measured one from the Crystallography Open Database"}, "ground_state": {"method": "r²SCAN+rVV10", "program": "dft", "energy_above_hull_meV_per_atom": 0, "magnetic_order": "none"}, "notes_on_the_results": {"notes": ["HSE06 puts the valence top near k = (0.14, 0, 0.05), so the holes' masses may differ from these.", "The remaining notes are on the crystal's structure and ground state.", "At its size, the gap in r²SCAN+rVV10 is typically 20 to 40% too narrow, by our tests, and can be under half the real one."]}, "run_times": {"this_property": ["r²SCAN+rVV10 single point with band energies, 6 runs (3 atoms, 320 k-points): from 6 s (bands at 253 k-points) to 14 s (bands at 320 k-points) on 4 vCPUs, summing to 53 s.", "BoltzTraP2, band interpolation and Boltzmann transport (3 atoms, 4 bands, 584 irreducible k-points): 11 s on 4 vCPUs (AMD EPYC).", "Together these used 4.3 vCPU-minutes."]}}